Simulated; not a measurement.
{"formula": "Mg2Mo3O8", "space_group": "P6_3mc", "property": "electronic permittivity and Born charges", "method": {"name": "HSE06 perturbation theory, with the ions held, on the structure from r²SCAN+U (U = 2.7 eV on Mo)", "program": "dft", "known_error": "In our tests of HSE06 on 19 crystals without moments, the electronic permittivity was typically 2% from the measured one, and at worst 35% too low."}, "notes": ["The indices and the reflectance, at normal incidence, hold well below the gap and above the vibrations, and the polarisability is by Clausius and Mossotti's relation. A single permittivity is a mean over directions, and the single index and the reflectance follow from the mean electronic permittivity. The principal indices are listed lowest first, and the birefringence is their spread.", "Tensors have x along a and y in the plane of a and b, and a Born tensor is that of the atom at its site's listed position, with a row for each direction of the field. An element's sites are numbered in the structure's order.", "The structure's stability wasn't tested in HSE06.", "The remaining notes are on the crystal's structure and ground state.", "A real form can lie above another if it is made at high pressure or temperature. DFT can also misrank two forms, as r²SCAN puts rutile above anatase, and hcp Co above bcc.", "In our tests on oxides, the gap in r²SCAN with a U missed measured ones by 0.5 eV on average, and was about as often too wide as too narrow.", "A U works against bonds between atoms of Mo or W, and favours moments in their place: in our tests with r²SCAN, it removed the pairs of MoO₂'s measured structure, and took the real La₂Mo₂O₇ from 9 to 67 meV per atom above the hull. This crystal has such bonds, so its energy above the hull is probably too high."], "structure": {"cell": {"a": 5.762, "c": 10.332}, "sites": [["Mg", "2b", "1/3", "2/3", 0], ["Mg", "2b", "1/3", "2/3", 0.393], ["Mo", "6c", 0.1824, 0.8176, 0.6791], ["O", "2a", 0, 0, 0.0829], ["O", "2b", "1/3", "2/3", 0.8172], ["O", "6c", 0.1691, 0.8309, 0.2714], ["O", "6c", 0.4833, 0.5167, 0.5482]], "relaxed_in": "r²SCAN+U (U = 2.7 eV on Mo)", "starting_structure": "a calculated one from the Materials Project"}, "values": {"electronic_permittivity": 6.24, "refractive_index": 2.5, "principal_refractive_indices": [1.824, 2.775, 2.775], "birefringence": 0.95, "reflectance_below_the_gap": 0.183, "electronic_polarisability_Å3_per_formula_unit": 22.6, "electronic_permittivity_tensor": [[7.7, 0, 0], [0, 7.7, 0], [0, 0, 3.33]], "born_charges_e": [{"site": "Mg1", "mean": 2.34, "tensor": [[2.23, 0, 0], [0, 2.23, 0], [0, 0, 2.56]]}, {"site": "Mg2", "mean": 2.26, "tensor": [[1.75, 0, 0], [0, 1.75, 0], [0, 0, 3.28]]}, {"site": "Mo", "mean": 4.12, "tensor": [[5.96, -1.42, -1.77], [-1.42, 4.32, 1.02], [-0.59, 0.34, 2.07]]}, {"site": "O1", "mean": -2.83, "tensor": [[-3.85, 0, 0], [0, -3.85, 0], [0, 0, -0.78]]}, {"site": "O2", "mean": -0.97, "tensor": [[-0.49, 0, 0], [0, -0.49, 0], [0, 0, -1.94]]}, {"site": "O3", "mean": -2.81, "tensor": [[-2.57, -1.77, -0.15], [-1.77, -4.61, 0.09], [-0.3, 0.17, -1.25]]}, {"site": "O4", "mean": -1.57, "tensor": [[-1.62, 0.33, 0.34], [0.33, -1.23, -0.2], [0.34, -0.2, -1.86]]}]}, "ground_state": {"method": "r²SCAN+U", "program": "dft", "energy_above_hull_meV_per_atom": 126, "magnetic_order": "none"}, "notes_on_the_results": {"notes": ["The field's k-mesh was a little too coarse. So the response is corrected by two thirds of the change that r²SCAN shows from that mesh to a converged one, since HSE06's electronic permittivity changed by about that share in our tests. Uncorrected, its mean is 6.07.", "The remaining notes are on the crystal's structure and ground state.", "Another structure of this formula, one from the Materials Project in space group P1, lies 11 meV per atom below the crystal."]}, "run_times": {"this_property": ["HSE06 single point (26 atoms, 18 k-points): 44 s on 16 vCPUs (Intel Xeon).", "HSE06 DFPT permittivity and Born charges with their ground state (26 atoms, 18 k-points): 4.6 min on 16 vCPUs (AMD EPYC).", "r²SCAN DFPT permittivity and Born charges with their ground state, 2 runs (26 atoms): 30 s (18 k-points) and 1.8 min (75 k-points, 144-point k-mesh for the field's response in a reduced basis) on 16 vCPUs (AMD EPYC).", "Together these used 2.0 vCPU-hours."]}}